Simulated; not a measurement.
{"fragment": "SiH2CH3", "formula": "SiCH5", "covered_by": "F*, 21 in the cell, or 15.4 a nm²", "face": "C54-TiSi₂(111)", "about": "Part of a network of reactions for the thermal atomic layer deposition of TiSi2 on itself. The slab was cut from the crystal at rev-vdW-DF2's lattice (a = 4.805, b = 8.267, c = 8.541 Å), and is 6.9 Å thick, with its lowest 42% of atoms held and Si outermost. In rev-vdW-DF2 it had the lowest surface energy of 26 endings of 9 low-index faces that aren't polar, each in its smallest cell, at chemical potentials midway between those of the film's equilibria with its two neighbouring solids. In rev-vdW-DF2's tests of this slab with Cl, CO and an adatom, a finer k-mesh than the energies' moved an energy of adsorption by up to 0.01 eV (1.1%), a wider cell (where the site was the same) by 0.006 eV (0.5%), and more held layers by 0.04 eV (3.5%), where the percentages are of those energies' mean size. The film is taken to be this form of the crystal, though it may grow in another, or be amorphous.", "method": "Plane-wave PAW DFT in our DFT code. rev-vdW-DF2 made the structures and vibrations, from starts that learned potentials proposed, and r²SCAN+rVV10, optB88-vdW and RPBE are single points on those structures. optB88-vdW is close kin to rev-vdW-DF2, so their agreement shows little. RPBE has no dispersion, so it binds large fragments too weakly, to the slab and to each other. A star marks what is adsorbed. Energies are electronic, with no zero-point energy unless they say so. PET-MAD ran with D3 dispersion. The slab is Ti24Si48, with its lowest 30 atoms held, in a cell of 1.36 nm² by 25 Å, with a dipole correction. Its k-mesh is 2×2 shifted for structures and 3×3 for energies, which are extrapolated from a Gaussian smearing of 0.2 eV. Each energy had a search for lower electronic states. rev-vdW-DF2's also tested for a magnet, and the other methods have spin only where it found one. In a bond or a structure the slab's atoms are marked (s) and the layer's (l), and z is from the slab's highest atom under the layer alone. Atoms count as bonded within 1.22 times the sum of their covalent radii plus 0.1 Å, and hollows of different stacking aren't told apart. Wavenumbers are with the slab held still, so by the reduced mass the stretch of a bond to one of its atoms is too low, by up to about half where that atom is much the lighter. The layer is held still too, so the stretch of a heavy atom's bond to one of its light atoms can be several times too low. The layer's copies are spectators, and whatever the equation names is added to them. Every structure has that same count, which stay whole on the slab but are arranged anew, and its energy is taken against the layer alone, as its own search arranged it, which needn't be the lowest way. What is added can squeeze the spectators into the rest of a small cell, which can cost more than on a wide face at this coverage. Only a metal atom that is added, bare or in a complex, may bond to spectators, and not if one of its ligands is their like. Any other bond to one counts as another species, and so as another step. Whether such a layer would form, or last at a process's temperature, isn't tested here.", "the_layer_alone_in_rev-vdW-DF2": {"copies_by_their_bonds": {"F to 1 Si and 1 Ti": 11, "F to 1 Si": 9, "F to 2 Ti": 1}, "it_rebuilds_the_face": "It moves atoms of the slab by up to about 1.7 Å."}, "known_errors": ["Against 9 binding energies of H, O and small molecules on Ru, Rh and Ir, derived from measurements, the mean absolute error was 0.33 eV (29% of the mean size) in rev-vdW-DF2, 0.49 (43%) in r²SCAN+rVV10, 0.33 (29%) in optB88-vdW and 0.29 (25%) in RPBE. In rev-vdW-DF2, all of them were too strong. RPBE's error is mostly that of NH₃ and two alkanes, which it binds too weakly or not at all. In rev-vdW-DF2, 7 differences between them of over 0.2 eV (0.61 on average) were 25% off, and 100% had the right sign. So rev-vdW-DF2 missed our pass mark (0.2 eV and 25%, with differences under 50% off and 85% right in sign). Trends between faces are barely tested. No measured case had a halogen, a precursor or a large ligand, or was on Mo or a compound.", "That check is of clean faces. Among spectators only two values were checked, water's binding among O on Ru and CO's barrier to burning among O on Rh (with 0.44 of a layer, against the measured 0.5), and the mean absolute error was 0.18 eV (20% of the mean size) in rev-vdW-DF2, 0.33 (37%) in r²SCAN+rVV10, 0.18 (21%) in optB88-vdW and 0.27 (30%) in RPBE. These are too few for a pass.", "A lower arrangement may exist. A fragment that is no step's reactant has seldom had such a start.", "Of 161 random states and tops on covered faces, a search twice as long from another seed found one lower by over 0.1 eV for 29 (18%), by 1.12 eV at most, and only a higher one for 25. It found one for 1 of the 2 that had none.", "In 14 random cases with no spin in the narrower cells, VASP's r²SCAN+rVV10 gave the saddles' heights over their two ends within 0.008 eV of this program's on average (1.0% of their mean size), and 0.04 eV at worst."], "search": "The learned potential PET-MAD relaxed 124 starts, and then 64 changes to the lowest. Some were set aside, as it bonded to a spectator (15 starts); a spectator rose out of contact with the slab (12 starts); one of the slab's atoms left its site (10 starts); it broke up (3 starts). Another learned potential relaxed the lowest again. DFT relaxed 2 of the proposed structures.", "reaction": "CH4(g) + SiH4(g) → SiH2CH3* + 1.5 H2(g)", "its_energy_eV": {"covered": {"r²SCAN+rVV10": -0.9, "optB88-vdW": -0.89, "RPBE": -0.23, "signs": "agree"}, "clean": {"rev-vdW-DF2": -0.29, "r²SCAN+rVV10": -0.3, "optB88-vdW": -0.25, "RPBE": 0.34}}, "rise_from_the_clean_face_eV": {"r²SCAN+rVV10": -0.6, "optB88-vdW": -0.64, "RPBE": -0.57, "signs": "agree"}, "in_rev-vdW-DF2": {"bonded": "Si to 1 Si", "bonded_on_the_clean_face": "Si to 1 Si and 1 Ti; H to 1 Ti", "bonds_to_the_slab_Å": {"Si5–Si(s)": [2.39]}, "own_bonds_Å": {"C1–H2": 1.1, "C1–H3": 1.1, "C1–H4": 1.1, "C1–Si5": 1.87, "Si5–H6": 1.49, "Si5–H7": 1.5}, "bader_charge_e": 0.43, "bader_charges_e": {"C1": -0.74, "H2": 0.05, "H3": 0.04, "H4": 0.03, "Si5": 2.29, "H6": -0.62, "H7": -0.62}, "work_function_eV": {"the_layer_alone": 6.24, "with_it": 5.78}, "wavenumbers_cm-1": "30 69 109 151 197 269 416 603 661 699 840 869 899 1247 1404 1413 2132 2202 2953 3026 3046", "to_the_nearest_spectators_Å": ["H3–F(l) 2.60", "H2–F(l) 2.67", "Si5–F(l) 3.05"], "structure_Å": "C1 0.00 0.00 2.58; H2 -0.69 0.83 2.40; H3 1.02 0.34 2.35; H4 -0.05 -0.26 3.65; Si5 -0.47 -1.51 1.58; H6 0.46 -2.65 1.77; H7 -1.87 -1.94 1.85; Si(s) -0.67 -0.97 -0.74; F(l) 1.73 2.01 0.49; F(l) -0.46 3.12 1.05; F(l) -1.52 0.53 -0.43"}, "notes_on_the_results": {"doubts": ["SiH2CH3*, with the layer, moves an atom of the slab by about 2.1 Å, so it doesn't simply lie on the face as that was cut."]}, "run_times": ["a search for a fragment's layers with the learned potential PET-MAD (102 atoms): 4,499 s on 16 vCPUs (AMD EPYC).", "anneals by molecular dynamics, and relaxations with a learned potential, and not DFT (93 atoms): 82 s on one shared H100.", "relaxations with a learned potential, and not DFT, 2 runs (93 to 100 atoms): 2 to 4 s each on one shared H100.", "rev-vdW-DF2 relaxation of a slab in our DFT code, 7 runs (93 to 100 atoms): 66 to 287 s each on 16 vCPUs (AMD EPYC, Intel Xeon).", "rev-vdW-DF2 single point on a slab in our DFT code, with a search for lower electronic states, 6 runs (93 to 100 atoms): 35 to 362 s each on 16 vCPUs (AMD EPYC, Intel Xeon).", "a search for a fragment's poses with the learned potential PET-MAD (79 atoms): 230 s on 16 vCPUs (AMD EPYC).", "a search for a fragment's poses among spectators with the learned potential PET-MAD (100 atoms): 1,352 s on 16 vCPUs (AMD EPYC).", "r²SCAN+rVV10 single point on a slab in our DFT code, with a search for lower electronic states, 3 runs (93 to 100 atoms): 176 to 376 s each on 16 vCPUs (AMD EPYC, Intel Xeon).", "optB88-vdW single point on a slab in our DFT code, with a search for lower electronic states, 3 runs (93 to 100 atoms): 46 to 103 s each on 16 vCPUs (AMD EPYC, Intel Xeon).", "RPBE single point on a slab in our DFT code, with a search for lower electronic states, 3 runs (93 to 100 atoms): 36 to 82 s each on 16 vCPUs (AMD EPYC, Intel Xeon).", "rev-vdW-DF2 force constants of an adsorbate by finite differences in our DFT code, 2 runs (100 atoms): 277 to 460 s each on 16 vCPUs (AMD EPYC)."]}